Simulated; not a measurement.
{"formula": "C11H12OS2", "space_group": "P-1", "property": "relaxed structure and formation energy", "method": {"name": "r²SCAN+rVV10", "program": "dft", "known_error": "On molecular and organic crystals with hydrogen in our tests, none with a Hubbard U, it put 14 formation energies 0.1 eV per atom below their measured enthalpies, and made volumes 5% too small, on average. Its competing phases and elements may have used any of our builds. Put on one zero, their energies agreed within 0.13 meV per atom in nine of ten, but about one magnetic run in fifty ended in another state."}, "notes": ["The hull is built from a list of measured and predicted phases of these elements, in the same method. Most of those were relaxed by a learned potential and then loosely by DFT, which in a few left the potential's cell as it was.", "The formation energy leaves out zero-point energy, which matters with so much hydrogen.", "The cohesive energy is relative to free atoms, and not to free molecules.", "An organic compound can lie far above the hull and still keep, since its bonds change only over high barriers.", "The groups are judged by their atoms' distances, and leave out bonds to metals.", "A label such as C1 counts that element's sites, in the structure's order.", "The formation energy is relative to graphite, H₂ molecules, O₂ molecules and orthorhombic S₈.", "Our list of phases has no other structure of this formula, so none was compared.", "In a crystal of molecules, the gap in r²SCAN+rVV10 was typically 35 to 45% narrower than by G₀W₀ in our tests."], "structure": {"cell": {"a": 6.447, "b": 8.16, "c": 10.342, "alpha": 68.89, "beta": 87.64, "gamma": 79.12}, "sites": [["C", "2i", 0.0356, 0.1679, 0.1273], ["C", "2i", 0.1973, 0.6885, 0.2933], ["C", "2i", 0.2167, 0.3194, 0.2793], ["C", "2i", 0.2318, 0.5219, 0.4148], ["C", "2i", 0.2479, 0.3484, 0.4118], ["C", "2i", 0.2426, 0.1421, 0.0544], ["C", "2i", 0.253, 0.5439, 0.5413], ["C", "2i", 0.2937, 0.2027, 0.5352], ["C", "2i", 0.294, 0.3978, 0.6639], ["C", "2i", 0.3171, 0.2269, 0.66], ["C", "2i", 0.3783, 0.281, 0.041], ["H", "2i", 0.0607, 0.7009, 0.9284], ["H", "2i", 0.0563, 0.9322, 0.8714], ["H", "2i", 0.1294, 0.4416, 0.2032], ["H", "2i", 0.1873, 0.8087, 0.3213], ["H", "2i", 0.2005, 0.1527, 0.9497], ["H", "2i", 0.2383, 0.6782, 0.5424], ["H", "2i", 0.3101, 0.068, 0.5349], ["H", "2i", 0.3122, 0.4186, 0.7603], ["H", "2i", 0.2913, 0.4165, 0.9856], ["H", "2i", 0.3323, 0.0073, 0.1067], ["H", "2i", 0.3547, 0.1094, 0.7535], ["H", "2i", 0.4798, 0.7383, 0.0173], ["O", "2i", 0.1832, 0.7046, 0.1718], ["S", "2i", 0.0649, 0.1433, 0.3075], ["S", "2i", 0.4743, 0.2759, 0.2054]], "relaxed_in": "r²SCAN+rVV10", "before_relaxation": {"source": "a measured one from the Crystallography Open Database", "space_group": "P-1", "cell": {"a": 6.636, "b": 8.184, "c": 10.468, "alpha": 70.68, "beta": 88.01, "gamma": 80.77}, "sites": [["C", "2i", 0.0434, 0.1768, 0.1154], ["C", "2i", 0.1988, 0.6876, 0.3031], ["C", "2i", 0.2198, 0.3257, 0.273], ["C", "2i", 0.2333, 0.5211, 0.4178], ["C", "2i", 0.2474, 0.3523, 0.4071], ["C", "2i", 0.2475, 0.1447, 0.0495], ["C", "2i", 0.2548, 0.539, 0.5446], ["C", "2i", 0.2905, 0.207, 0.5243], ["C", "2i", 0.2938, 0.3934, 0.66], ["C", "2i", 0.3134, 0.2274, 0.6495], ["C", "2i", 0.3873, 0.2782, 0.0423], ["H", "2i", 0.0269, 0.704, 0.9355], ["H", "2i", 0.0423, 0.9078, 0.8929], ["H", "2i", 0.1485, 0.4383, 0.2085], ["H", "2i", 0.1843, 0.7918, 0.3262], ["H", "2i", 0.2215, 0.1462, 0.9565], ["H", "2i", 0.2425, 0.6529, 0.5518], ["H", "2i", 0.3044, 0.0924, 0.5184], ["H", "2i", 0.3071, 0.4073, 0.7458], ["H", "2i", 0.3144, 0.3969, 0.9927], ["H", "2i", 0.3191, 0.0263, 0.1011], ["H", "2i", 0.3426, 0.1269, 0.7281], ["H", "2i", 0.491, 0.7447, 0.0103], ["O", "2i", 0.1868, 0.7082, 0.1837], ["S", "2i", 0.0611, 0.1574, 0.2922], ["S", "2i", 0.4711, 0.2753, 0.2065]]}}, "values": {"formation_energy_eV_per_atom": -0.089, "energy_above_hull_meV_per_atom": 158, "cohesive_energy_eV_per_atom": 4.77, "band_gap_eV": 2.15, "gap_is_direct": false, "least_direct_gap_eV": 2.19, "density_g_per_cm3": 1.5, "volume_Å3_per_atom": 9.58, "magnetic_order": "none", "covalent_groups_of_non_metals_per_formula_unit": {"C11H12OS2": 1}, "dimensions_of_bonding": 0, "is_polar": false, "nearest_neighbours_Å": {"C–H": 1.08, "C–O": 1.22, "C–C": 1.39, "C–S": 1.82}, "neighbours": {"C1 and C11": "2 H at 1.09 to 1.10 Å (107° apart), 1 C at 1.52 Å and 1 S at 1.82 Å (C–C–S 114 to 115°)", "C2": "1 H at 1.11 Å, 1 O at 1.22 Å and 1 C at 1.47 Å (O–C–C 128°)", "C3": "1 H at 1.09 Å, 1 C at 1.50 Å and 2 S at 1.82 and 1.83 Å", "C4 and C5": "3 C at 1.39 to 1.50 Å", "C6": "2 H at 1.09 and 1.10 Å (107° apart) and 2 C at 1.52 Å (C–C–C 114°)", "C7, C8, C9 and C10": "1 H at 1.08 to 1.09 Å and 2 C at 1.39 to 1.40 Å (C–C–C 119 to 121°)", "H1, H2, H3, H4, H5, H6, H7, H8, H9, H10, H11 and H12": "1 C at 1.08 to 1.11 Å", "O": "1 C at 1.22 Å", "S1 and S2": "2 C at 1.82 to 1.83 Å (97° apart)"}, "lowest_mixture_of_other_formulas": [{"formula": "CH4", "space_group": "I-43m", "share_of_atoms": 0.481, "formation_energy_eV_per_atom": -0.258, "structure_is_from": "the Materials Project"}, {"formula": "C", "share_of_atoms": 0.327}, {"formula": "H2O", "space_group": "R-3", "share_of_atoms": 0.115, "formation_energy_eV_per_atom": -1.067, "structure_is_from": "the Materials Project"}, {"formula": "S", "share_of_atoms": 0.077}], "energy_above_that_mixture_meV_per_atom": 158}, "measured": ["Measured at 153 K: a = 6.636 Å, b = 8.184 Å, c = 10.468 Å, α = 70.68°, β = 88.01° and γ = 80.77° (Jene and Ibers, Acta Crystallographica C, 2000; COD 2010982). The relaxed volume is 5.9% smaller. In the measured cell, the relaxed fractional coordinates put every atom but H within 0.17 Å of its measured place, and every H within 0.28 Å. A measured place of H is often rough, above all where it was found with X-rays, which hardly see H and put it too near the atom that it is bonded to."], "notes_on_the_results": {"notes": ["DFT reaches this structure both by itself and after a learned potential has taken the relaxation's first steps. No distortion of lower symmetry was looked for, except any that an order of spins or orbitals brings, so the crystal may be unstable against one.", "Its volume ends 6% smaller than in the measured structure from which it began. The calculation leaves out thermal and zero-point expansion.", "The strongest bonds, judged by their lengths, form separate C₁₁H₁₂OS₂ groups, and the shortest contact between those is H–H at 2.32 Å. Between atoms other than H it is C–O at 3.18 Å.", "No moments survive from a start with parallel spins.", "The band gap is indirect, from Γ to a point near k = (0.28, 0.31, −0.32). The least direct gap lies at a point near k = (0.16, 0.01, 0.46). Here k is in the reciprocal axes of the conventional cell."]}, "run_times": {"relaxation_and_ground_state": ["The learned potential PET-MAD, first guess at the structure, which DFT may not use (52 atoms): 55 s on 4 vCPUs (AMD EPYC).", "r²SCAN+rVV10 single point, 2 runs (52 atoms, 24 k-points, spin-polarised): 7 s each on 16 vCPUs (AMD EPYC).", "r²SCAN+rVV10 relaxation, 5 runs (52 atoms): from 7 s (18 k-points, 6 steps) to 27 s (18 k-points, 12 steps) on 16 vCPUs, summing to 74 s.", "r²SCAN+rVV10 single point with band energies, 3 runs (52 atoms, 24 k-points): from 5 s (bands at 15 k-points) to 11 s (bands at 91 k-points) on 16 vCPUs (AMD EPYC), summing to 22 s.", "Together these used 33 vCPU-minutes."]}}